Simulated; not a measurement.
{"formula": "NbMnFeAl", "space_group": "F-43m", "property": "magnetic ground state among collinear orders", "method": {"name": "r²SCAN", "program": "dft", "known_error": "On metals of V to Ni other than oxides and halides in our tests, it told rightly whether a magnet has a net moment or is an antiferromagnet in 82 of 96, made strong magnets' net moments 14% too large on average, and gave moments to 13 of 22 that have no magnetic order. Its competing phases and elements may have used any of our builds. Put on one zero, their energies agreed within 0.13 meV per atom in nine of ten, but about one magnetic run in fifty ended in another state."}, "notes": ["The moments are spins alone, and a site's is that within a sphere whose radius is about 0.4 of its atom's shortest bond.", "The polarisation is averaged over about 0.1 eV.", "Moments that are too large can reverse the polarisation's sign, as they do in iron.", "r²SCAN puts the magnetic metals Cr, Fe and Co too low in energy beside many of their compounds, so one that has been made can seem unstable, most of all where that element is among its competing phases.", "In our tests r²SCAN made most magnetic metals' net moments too large, a few by over half. A weak moment can be several times too large, and even a large one may not be real."], "caution": "Some of these results are doubtful; see the notes after them.", "values": {"magnetic_order": "ferrimagnetic", "kind_of_order_is_decided_in_this_method": true, "net_moment_μB_per_formula_unit": 4.99, "magnetisation_T": 1.0, "site_moments_μB": {"Nb": -0.68, "Mn": 3.42, "Fe": 2.65, "Al": -0.05}, "spin_polarisation_at_fermi_level_percent": 39, "list_of_orders": [{"order": "parallel spins on Mn and Fe with Nb opposed", "energy_meV_per_magnetic_atom": 0}, {"order": "spins opposed in 1/4 of the Fe–Mn pairs at 3.07 Å and none of the Mn–Mn pairs at 4.35 Å", "energy_meV_per_magnetic_atom": 52}, {"order": "spins opposed in 1/6 of the Fe–Mn pairs at 3.07 Å and 1/3 of the Mn–Mn pairs at 4.35 Å", "energy_meV_per_magnetic_atom": 72}]}, "structure": {"cell": {"a": 6.145}, "sites": [["Nb", "4a", 0, 0, 0], ["Mn", "4c", 0.25, 0.25, 0.25], ["Fe", "4d", 0.75, 0.75, 0.75], ["Al", "4b", 0.5, 0.5, 0.5]], "relaxed_in": "r²SCAN", "starting_structure": "a calculated one from the Open Quantum Materials Database"}, "ground_state": {"method": "r²SCAN", "program": "dft", "energy_above_hull_meV_per_atom": 41}, "notes_on_the_results": {"notes": ["By their coarse meshes of k-points, the list's energies can be several meV off.", "This is the lowest state found from 11 collinear starts. The list's distances and energies, per Mn or Fe atom, are from rougher runs with fewer k-points, on the structure relaxed from parallel spins. With the two compared states relaxed and with the full k-points, the best other state of short period whose large spins aren't parallel (spins opposed in 1/3 of the Fe–Mn pairs at 3.07 Å and 2/3 of Mn–Mn at 4.35 Å) lies 87 meV per Mn or Fe atom higher. An order that turns over less often, as with two layers up and two down, or unevenly, as with one spin in four, lies closer to parallel spins, at +52 meV per Mn or Fe atom in the rougher runs, but isn't counted as the best other state. At least one more order whose period is longer than the shortest in its direction lies closer too, and isn't counted either. The list leaves out further states, from +103 up."]}}